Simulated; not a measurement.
{"formula": "ZnVP2O7", "space_group": "P-1", "property": "refractive index and optical absorption", "method": {"name": "r²SCAN+U by independent particles, moved to HSE06's gap, without excitons, local fields, phonons or spin–orbit coupling", "program": "dft", "known_error": "We have no test on magnets, and in our tests on 54 other crystals with direct gaps over 1.2 eV, it missed the refractive index measured below the gap by 3% on average."}, "notes": ["In a magnet one shift for all transitions is crude, and those within an ion's own shell, which colour many such crystals, are missing.", "The onsets share the error of HSE06's gap. In our tests on seven magnetic oxides of Ti or V, HSE06's gap was 0.9 to 2.2 eV wider than the measured one.", "The remaining notes are on the crystal's structure and ground state.", "In our tests on oxides, the gap in r²SCAN with a U missed measured ones by 0.5 eV on average, and was about as often too wide as too narrow.", "r²SCAN+U can choose the wrong magnetic order, or give one to a crystal that really has none."], "caution": "The crystal's structure or ground state is in some doubt; see the notes after the results.", "structure": {"cell": {"a": 5.178, "b": 6.561, "c": 7.709, "alpha": 78.57, "beta": 85.08, "gamma": 71.99}, "sites": [["Zn", "2i", 0.1784, 0.3437, 0.3701], ["V", "2i", 0.1622, 0.8409, 0.8529], ["P", "2i", 0.3066, 0.8078, 0.4251], ["P", "2i", 0.2763, 0.3125, 0.8737], ["O", "2i", 0.1403, 0.6495, 0.4329], ["O", "2i", 0.1538, 0.0381, 0.338], ["O", "2i", 0.0881, 0.547, 0.8233], ["O", "2i", 0.1109, 0.1528, 0.9187], ["O", "2i", 0.4832, 0.2887, 0.0041], ["O", "2i", 0.5792, 0.7311, 0.3152], ["O", "2i", 0.419, 0.7953, 0.6068]], "relaxed_in": "r²SCAN+U (U = 1 eV on V)", "starting_structure": "a calculated one from the Materials Project"}, "values": {"refractive_index_at_long_wavelengths": 1.72, "electronic_permittivity": 2.96, "refractive_index_at_589_nm": 1.74, "refractive_index_at_589_nm_by_polarisation": {"at 38° from c": 1.71, "at 30° from b": 1.74, "at 33° from a": 1.76}, "birefringence_at_long_wavelengths": 0.043, "birefringence_at_589_nm": 0.047, "abbe_number": 57, "onset_of_direct_absorption_at_1_per_μm_eV": 4.68, "onset_above_band_gap_eV": 1.7, "onset_of_direct_absorption_at_10_per_μm_eV": 7.6, "direct_absorption_at_589_nm_per_μm": 0, "efficiency_of_an_ideal_solar_cell_0.5_μm_thick_by_direct_absorption_percent": 0.7}, "ground_state": {"method": "r²SCAN+U", "program": "dft", "energy_above_hull_meV_per_atom": 21, "magnetic_order": "antiferromagnetic"}, "notes_on_the_results": {"notes": ["Every transition is moved up by 1.03 eV, which makes the least direct gap 3.01 eV, as in HSE06. The band gap in HSE06 is 2.98 eV, and without phonons nothing is absorbed between the two.", "The transition across r²SCAN+U's least direct gap, at Γ, is forbidden or nearly so: its Kane energy 2|p|²/m is under 0.01 eV. No transition at that point up to 3.0 eV higher has a mean Kane energy of 1 eV.", "Direct absorption that is under 1 per μm, but can still matter in a thick piece, begins at the least direct gap of 3.01 eV.", "Some polarisation reaches 1 per μm at 3.93 eV, and at 4.80 eV all of them do, a spread of 0.87 eV. The first polarisation lies at 41° from c and the last at 48° from a, 89° apart. In between, the strongest absorption falls back to 1.3 per μm, at 4.60 eV.", "Up to 10 eV, the mean ε₂, smoothed by 0.1 eV, has peaks of 0.15 at 4.9 eV and 0.23 at 5.9 eV.", "Sunlight (AM1.5G) offers 2.0 mA/cm² above the band gap of 2.98 eV, of which a film 500 nm thick on a mirror, with no reflection at its front, absorbs 0.3. With only the radiative loss of a perfect absorber with that gap, a film's efficiency would be 0.7%.", "The remaining notes are on the crystal's structure and ground state.", "The crystal's relaxation moved far from the starting structure.", "Another structure of this formula, one from the Materials Project in space group P2_1/c, lies 8 meV per atom below the crystal."]}, "run_times": {"this_property": ["HSE06 single point with band energies (22 atoms, 36 k-points, bands at 7 k-points, spin-polarised): 69 s on 16 vCPUs (AMD EPYC).", "r²SCAN+U single point with independent-particle optics (22 atoms, 168 k-points, 84-point k-mesh for the optics, 145 bands, k·p interpolation between the k-points, spin-polarised): 82 s on 16 vCPUs (AMD EPYC).", "r²SCAN+U single point with independent-particle optics (22 atoms, 168 k-points, 1 k-point for the optics, 40 empty bands, spin-polarised): 1.9 min on 16 vCPUs (AMD EPYC).", "Together these used 70 vCPU-minutes."]}}